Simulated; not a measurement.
{"formula": "La3ReO6Cl3", "space_group": "P6_3/m", "property": "electric field gradients and quadrupole couplings", "method": {"name": "r²SCAN", "program": "dft", "known_error": "In our tests on 74 crystals, none a known magnet or with a U, 83 quadrupole couplings lay typically 10% from the measured ones, but small ones can be far off, and in four salts with nearly degenerate d orbitals Fe's Mössbauer splittings were mostly 1.6 to 3 times too large."}, "notes": ["The gradients are for atoms at rest. Vzz is the tensor's principal value of largest size. A coupling is the size of eQVzz/h, for the isotope's tabulated quadrupole moment Q (Stone, IAEA, INDC(NDS)-0833, 2021). The gradients are calculated with harder PAW data than usual, which can change the gradients at elements other than Re by about a tenth.", "Spin–orbit coupling is left out, which can move the gradients at and beside Re. In our tests it moved some heavy elements' by next to nothing, and Bi's in Bi₂Se₃ by over half.", "The gradients are those of the magnetic state, whose order, uneven filling of the orbitals or slight distortion can give a site a gradient or an asymmetry that the structure's symmetry forbids. Where it makes a site's atoms differ, the largest is given. An NQR line leaves out the hyperfine field of that order, which would split it.", "The remaining notes are on the crystal's structure and ground state.", "With spin–orbit coupling a gap in r²SCAN is usually too narrow, so it needn't be nearer the real one than the gap without.", "The magnetic orders were compared without spin–orbit coupling, which is strong on Re, and can change which is lowest.", "r²SCAN can choose the wrong magnetic order, or give one to a crystal that really has none."], "caution": "Some of these results are doubtful; see the notes after them.", "values": {"sites": {"La": {"Vzz_1e21_V_per_m2": -4.39, "asymmetry": 0.24, "isotope": "139La", "quadrupole_coupling_size_MHz": 21.9, "highest_NQR_line_MHz": 4.66}, "Re": {"Vzz_1e21_V_per_m2": -84.1, "asymmetry": 0.0, "Vzz_axis": "along c", "isotope": "187Re", "quadrupole_coupling_size_MHz": 3947, "highest_NQR_line_MHz": 1184}, "O": {"Vzz_1e21_V_per_m2": 6.22, "asymmetry": 0.99, "isotope": "17O", "quadrupole_coupling_size_MHz": 3.85, "highest_NQR_line_MHz": 1.02}, "Cl": {"Vzz_1e21_V_per_m2": -3.4, "asymmetry": 0.47, "isotope": "35Cl", "quadrupole_coupling_size_MHz": 6.71, "highest_NQR_line_MHz": 3.48}}}, "structure": {"cell": {"a": 9.449, "c": 5.44}, "sites": [["La", "6h", 0.4059, 0.0917, 0.25], ["Re", "2c", "1/3", "2/3", 0.25], ["O", "12i", 0.164, 0.5273, 0.0239], ["Cl", "6h", 0.047, 0.8055, 0.25]], "relaxed_in": "r²SCAN", "starting_structure": "a calculated one from the Materials Project"}, "ground_state": {"method": "r²SCAN", "program": "dft", "energy_above_hull_meV_per_atom": 0, "magnetic_order": "antiferromagnetic"}, "notes_on_the_results": {"notes": ["By Löwdin's projections, Re's d orbitals hold 4.63 electrons, and dxy + dx²−y² − (dxz + dyz)/2 − dz² is −0.41, with z along the axis of Vzz. These counts move charge from anions to cations, so they compare only between sites with like neighbours, and to about 0.03 electron. A positive imbalance makes Vzz more positive, but uneven p orbitals, which aren't counted, often outweigh it.", "Where the asymmetry is near 1, Vzz's sign and axis say little.", "The remaining notes are on the crystal's structure and ground state.", "The ground state's band edges weren't searched for again with spin–orbit coupling, so its gap with that may be too wide.", "Without a U, the gap in r²SCAN of a compound with moments on an open d shell can be several times too narrow."]}, "run_times": {"this_property": ["r²SCAN single point with electric field gradients (52 atoms, 4×4×4 k-mesh, spin-polarised, 800 eV cutoff): 3.5 min on 16 vCPUs (Intel Xeon).", "r²SCAN single point (52 atoms, 4×4×4 k-mesh, spin-polarised): 94 s on 16 vCPUs (Intel Xeon).", "Together these used 81 vCPU-minutes."]}}